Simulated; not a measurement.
{"formula": "La4GeSb2Se", "space_group": "P2/m", "property": "electric field gradients and quadrupole couplings", "method": {"name": "r²SCAN+rVV10", "program": "dft", "known_error": "In our tests on 74 crystals, 83 quadrupole couplings of various elements lay typically 10% from the measured ones, and within 25% four times in five, though small ones can be far off."}, "notes": ["The gradients are for atoms at rest. Vzz is the tensor's principal value of largest size. A coupling is the size of eQVzz/h, for the isotope's tabulated quadrupole moment Q (Stone, IAEA, INDC(NDS)-0833, 2021). A site's number counts its element's sites in the structure's order.", "Spin–orbit coupling is left out, which can move the gradients at and beside Sb. In our tests it moved some heavy elements' by next to nothing, and Bi's in Bi₂Se₃ by over half."], "caution": "Some of these results are doubtful; see the notes after them.", "structure": {"cell": {"a": 7.77, "b": 4.494, "c": 7.799, "beta": 109.35}, "sites": [["La", "2m", 0.2469, 0, 0.7604], ["La", "2n", 0.2421, 0.5, 0.2369], ["Ge", "1a", 0, 0, 0], ["Sb", "1f", 0, 0.5, 0.5], ["Sb", "1g", 0.5, 0, 0.5], ["Se", "1e", 0.5, 0.5, 0]], "relaxed_in": "r²SCAN+rVV10", "starting_structure": "a calculated one from the Alexandria database"}, "values": {"sites": {"La1": {"Vzz_1e21_V_per_m2": -5.7, "asymmetry": 0.14, "isotope": "139La", "quadrupole_coupling_size_MHz": 28.4, "highest_NQR_line_MHz": 6.07}, "La2": {"Vzz_1e21_V_per_m2": 4.47, "asymmetry": 0.0, "isotope": "139La", "quadrupole_coupling_size_MHz": 22.3, "highest_NQR_line_MHz": 4.77}, "Ge": {"Vzz_1e21_V_per_m2": -1.07, "asymmetry": 0.3, "isotope": "73Ge", "quadrupole_coupling_size_MHz": 5.06, "highest_NQR_line_MHz": 0.836}, "Sb1": {"Vzz_1e21_V_per_m2": 1.64, "asymmetry": 0.91, "Vzz_axis": "at 46° to its shortest bond (to La)", "isotope": "121Sb", "quadrupole_coupling_size_MHz": 21.6, "highest_NQR_line_MHz": 5.79}, "Sb2": {"Vzz_1e21_V_per_m2": 1.9, "asymmetry": 0.69, "Vzz_axis": "along c", "isotope": "121Sb", "quadrupole_coupling_size_MHz": 24.9, "highest_NQR_line_MHz": 6.94}, "Se": {"Vzz_1e21_V_per_m2": 1.97, "asymmetry": 0.87}}}, "ground_state": {"method": "r²SCAN+rVV10", "program": "dft", "energy_above_hull_meV_per_atom": 19, "magnetic_order": "none"}, "notes_on_the_results": {"notes": ["By Löwdin's projections, Sb1's p orbital along the axis of Vzz holds 1.30 electrons, and the two across it 1.29 each on average; Sb2's p orbital along the axis of Vzz holds 1.29 electrons, and the two across it 1.28 each on average. These counts move charge from anions to cations, so they compare only between sites with like neighbours, and to about 0.03 electron. In our tests an imbalance of under 0.2 electron followed the gradient poorly.", "At La1, La2, Ge and Se, a coarser mesh of k-points may change the gradient by up to a quarter, or by 0.04 × 10²¹ V/m² where it is small.", "Where the asymmetry is near 1, Vzz's sign and axis say little."]}, "run_times": {"this_property": ["r²SCAN+rVV10 single point with electric field gradients, 2 runs (8 atoms): 21 s (686 k-points) and 40 s (1,458 k-points) on 16 vCPUs (AMD EPYC).", "r²SCAN+rVV10 single point (8 atoms, 336 k-points): 23 s on 16 vCPUs (AMD EPYC).", "Together these used 22 vCPU-minutes."]}}